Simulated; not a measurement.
{"formula": "IrIn6Sb2", "space_group": "P-62m", "property": "Bader charges", "method": {"name": "r²SCAN+rVV10, with Bader's analysis of the density", "program": "our DFT code", "known_error": "In our tests on over 100 crystals, our DFT code's and VASP's mean charges of an element differed by 0.01 e in the median, and by about 0.3 e at most, in perchlorates, where our DFT code's match a calculation with all the electrons."}, "notes": ["Sites are numbered by element in the order of the structure's list, and are given only where an element's atoms differ by 0.05 e or more.", "A Bader charge is not an oxidation state: in a salt it's usually smaller, and in an alloy it also counts how the atoms share the space.", "Our own script averages the atoms' charges, and gives any maximum of the density on a bond between two like atoms of a non-metal or metalloid to those atoms.", "Electrons between the atoms, as in an electride, count as an atom's unless the density has a maximum there.", "The values leave out spin–orbit coupling."], "structure": {"cell": {"a": 7.724, "c": 4.257}, "sites": [["Ir", "1a", 0, 0, 0], ["In", "3f", 0.3661, 0, 0], ["In", "3g", 0.763, 0, 0.5], ["Sb", "2d", "1/3", "2/3", 0.5]], "relaxed_in": "r²SCAN+rVV10", "starting_structure": "a calculated one from the Alexandria database"}, "values": {"mean_charges_e": {"Ir": -1.37, "In": 0.43, "Sb": -0.6}, "charges_of_unlike_sites_e": {"In1": 0.39, "In2": 0.47}, "mean_basin_volumes_Å3": {"Ir": 24.3, "In": 22.2, "Sb": 31.2}}, "ground_state": {"method": "r²SCAN+rVV10", "program": "our DFT code", "energy_above_hull_meV_per_atom": 116, "magnetic_order": "none"}, "run_times": {"this_property": ["Our DFT code, r²SCAN+rVV10 single point with Bader charges (9 atoms, 588 k-points): 48 s on 4 vCPUs (Intel Xeon)."]}}